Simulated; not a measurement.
{"property": "charge levels of a point defect", "host": "monoclinic HfO₂", "formula": "HfO2", "space_group": "P2_1/c", "defect": "F on a site of O", "symbol": "F_O", "method": "The defects' values and the gaps are calculated by DFT, and not measured. The main ones are the hybrid HSE06's, with PBE0's and r²SCAN's beside them where those were obtained. The program is the DFT code, a plane-wave PAW code, at 420 eV, with one mean-value k-point in each supercell. In every functional the cell is held at r²SCAN's lattice, and the host's sites and the distances between them are r²SCAN's. At each charge r²SCAN relaxed many starts in the small cell (sites, bonds made or broken, spins and random moves), and the best of those in the main cell. HSE06 then relaxed the best few at the charges that might be stable, with further starts where a carrier might settle on one atom. PBE0, whose gap is wider, relaxed HSE06's lowest states again. Charged cells have Kumagai and Oba's correction (Phys. Rev. B 89, 195205), by our own code, with the static permittivity. Band edges are the perfect crystal's in the same functional, a hybrid's from a coarse mesh plus r²SCAN's change to a fine one, and they aren't shifted to the measured gap. As a check of the size, r²SCAN's lowest structures were relaxed again in the large cell. There is no spin–orbit coupling, dispersion term or vibrational energy. Each run's spin is collinear and fixed. Open shells with no net spin were tried only on dangling bonds in a covalent crystal, or where some moments had turned over by themselves. Holes on separate anions were mostly tried only with parallel spins, so their net spin is undecided.", "known_error": "Against 60 measured levels of pairs, most of them in Si and none a deep one in an oxide, this method's HSE06 missed by 0.09 eV on average and by at most 0.42, so close levels or spins may be in the wrong order, and 14 of the 60 came out metastable or at or beyond a band's edge. Against 18 measured binding energies HSE06 missed by 0.21 eV on average and by at most 0.74, nearly always binding too strongly. Other functionals' values weren't checked against measurements. Levels in wide-gap oxides and nitrides are probably less sure, since they move with the share of exact exchange. The large cell moved about 95% of r²SCAN's levels and bindings by 0.09 eV or less, though it tends to move a layered host's further. Searching 61 defects again, with three times the random moves, found a lower state in HSE06 for 5 of them, by 0.2 to 0.5 eV, and at 7 of 183 stable charges.", "definitions": "Each charge has the lowest sites, shape and spin that were found for it, so a level may join states on unlike sites. Levels are thermodynamic. Stable charges, structures and unlabelled values are HSE06's. A level at or just beyond an edge is of a localised state, and may lie inside the real gap, above all where HSE06's is too narrow. Another functional's values are for the same charges, from its own valence band, and may lie outside its own gap. They're left out where no such state was obtained in it, or its lowest isn't counted. A state isn't counted if a carrier has over 30% of its weight spread on the far half of the atoms, so shallow, hydrogen-like levels are missing, and such a donor or acceptor shows as charged across the gap. Nor is one in which the host breaks down at an extreme charge, by joining its anions with more holes than the parts bring or by further atoms leaving their sites, though most that have a milder charge's shape do count, as do most pairs with v_O at +2. Such states weren't searched in full. A state's energy is its cell's less the perfect cell's, with its electrons exchanged at the valence band's top and no reservoir for its atoms. Its nearest atoms are in Å from its middle. An atom's moment is the spin in its share of the cell, which can be a neighbour's dangling bond's. A small v is a vacancy.", "notes_with_values_in_HSE06_unless_they_name_another_method": ["Some of these results are doubtful; see the notes after them."], "band_gap_eV": {"HSE06": 5.69, "PBE0": 6.45, "r2SCAN": 4.59}, "stable_charges_in_HSE06": [1, 0, -1], "charge_transition_levels": [{"transition": "(+1/0)", "above_valence_band_eV": {"HSE06": 5.53, "PBE0": 5.93}, "below_conduction_band_in_HSE06_eV": 0.16}, {"transition": "(0/-1)", "above_valence_band_eV": {"HSE06": 5.65, "PBE0": 6.05}, "below_conduction_band_in_HSE06_eV": 0.04}], "states": [{"method": "HSE06", "charge": 1, "stable_for_fermi_levels_eV": [0.0, 5.53], "net_spin_μB": 0, "structure": "One F lies on a 3-fold site of O, with 3 Hf at 2.15 to 2.28 Å and 6 O at 2.48 to 2.77 Å.", "energy_eV": {"HSE06": -244.296}, "of_which_Kumagai_Oba_correction_eV": 0.089, "nearest_atoms": ["F 0.00 0.00 0.00", "Hf 1.79 1.16 0.26", "Hf -1.30 -1.59 0.74", "Hf -0.82 0.72 -2.00", "O -2.25 -0.46 -0.93", "O 0.92 1.74 -1.61", "O -0.48 -0.81 2.53", "O 0.48 -2.54 0.94", "O 0.37 -0.82 -2.62", "O 0.49 2.55 0.97", "O 2.32 -0.35 1.64", "O 2.74 -0.43 -0.96", "O -1.85 2.19 -0.74"]}, {"method": "HSE06", "charge": 0, "stable_for_fermi_levels_eV": [5.53, 5.65], "net_spin_μB": 1, "structure": "One F lies on a 3-fold site of O, with 3 Hf at 2.18 to 2.26 Å and 6 O at 2.48 to 2.78 Å. Its largest moments, in μB, are 0.28 on Hf.", "energy_eV": {"HSE06": -238.771}, "of_which_Kumagai_Oba_correction_eV": 0, "nearest_atoms": ["F 0.00 0.00 0.00", "Hf -1.28 -1.61 0.72", "Hf 1.83 1.22 0.21", "Hf -0.80 0.69 -2.00", "O -2.24 -0.49 -0.93", "O 0.94 1.71 -1.63", "O -0.46 -0.84 2.53", "O 0.43 2.50 1.04", "O 0.51 -2.56 0.92", "O 0.38 -0.85 -2.62", "O 2.35 -0.37 1.65", "O -1.84 2.17 -0.74", "O 2.77 -0.47 -0.97"], "next_state_found": {"method": "HSE06", "higher_by_eV": {"HSE06": 0.07}, "net_spin_μB": 1, "structure": "One F lies on a 3-fold site of O, with 3 Hf at 2.14 to 2.34 Å and 5 O at 2.48 to 2.74 Å. Its largest moments, in μB, are 0.21 on Hf."}}, {"method": "HSE06", "charge": -1, "stable_for_fermi_levels_eV": [5.65, 5.69], "net_spin_μB": 0, "structure": "One F lies on a 3-fold site of O, with 3 Hf at 2.16 to 2.26 Å and 6 O at 2.47 to 2.78 Å.", "energy_eV": {"HSE06": -233.123}, "of_which_Kumagai_Oba_correction_eV": 0.084, "nearest_atoms": ["F 0.00 0.00 0.00", "Hf -1.25 -1.61 0.72", "Hf -0.78 0.68 -2.00", "Hf 1.85 1.29 0.17", "O -2.24 -0.49 -0.94", "O 0.96 1.66 -1.65", "O -0.45 -0.85 2.54", "O 0.39 2.46 1.08", "O 0.53 -2.56 0.92", "O 0.39 -0.87 -2.61", "O 2.37 -0.37 1.66", "O -1.83 2.17 -0.74", "O 2.79 -0.49 -0.96"], "next_state_found": {"method": "HSE06", "higher_by_eV": {"HSE06": 0.07}, "net_spin_μB": 0, "structure": "One F lies between the sites, with 3 Hf at 2.19 to 2.29 Å and 5 O at 2.32 to 2.65 Å. A 3-fold site of O is empty, 1.46 Å from the F."}}], "search": {"charges_tried": [-5, -4, -3, -2, -1, 0, 1], "r2SCAN_relaxations_in_the_small_cell": 435, "r2SCAN_relaxations_in_the_main_cell": 34, "HSE06_relaxations": 21}, "host_crystal": {"lattice": "relaxed in r²SCAN", "primitive_cell_Å": ["5.1140 0.0000 -0.0063", "0.0000 5.1815 0.0000", "-0.8642 0.0000 5.2243"], "atoms_Å": ["Hf 0.8923 0.2168 1.5230", "Hf 3.3574 4.9648 3.6950", "Hf 3.7896 2.8075 1.0828", "Hf 0.4602 2.3740 4.1351", "O -0.1845 3.8465 2.7241", "O 4.4343 1.3350 2.4938", "O 4.0022 1.2557 5.1060", "O 0.2476 3.9258 0.1120", "O 1.6318 0.8613 3.4243", "O 2.6180 4.3202 1.7937", "O 2.1859 3.4521 4.4058", "O 2.0639 1.7294 0.8121"], "static_permittivity_in_r2SCAN_xx_yy_zz": [19.8, 18.3, 15.0], "supercells": {"small": {"atoms": 96, "nearest_image_Å": 10.6}, "main": {"atoms": 144, "nearest_image_Å": 12.4, "matrix": [[-1, 2, -1], [1, 2, 1], [2, -1, -1]], "k_point": [0.23, -0.23, -0.208]}, "large": {"atoms": 288, "nearest_image_Å": 15.9}}}, "notes_on_the_results": {"notes_with_values_in_HSE06_unless_they_name_another_method": ["As the cell gives it, F_O would also take the charge -2 within 0.3 eV of the conduction band. That isn't counted, as those electrons may be the host's own, and so may those of any level as near to that band.", "In HSE06 the host traps a hole by itself, 0.10 eV from the band's edge, so a further one that a defect holds no more than 0.05 eV deeper isn't counted."]}, "run_times": ["search of many r²SCAN relaxations, four at a time, in the small cell, 7 runs (96 atoms): 2,134 to 4,181 s each on 16 vCPUs (AMD EPYC).", "r²SCAN relaxation, in the main cell, 35 runs: 79 to 687 s each on 8 vCPUs (AMD EPYC).", "HSE06 band edges, in the primitive cell (12 atoms): 17 s on 32 vCPUs (AMD EPYC).", "r²SCAN band edges, in the primitive cell, 2 runs (12 atoms): 8 to 42 s each on 32 vCPUs (AMD EPYC).", "HSE06 relaxation, in the main cell, 22 runs: 7 to 26 s each on one H100.", "r²SCAN relaxation, in the large cell: 94 s on 32 vCPUs (AMD EPYC).", "r²SCAN relaxation, in the large cell, 6 runs: 7 to 34 s each on one H100.", "PBE0 relaxation, in the main cell, 7 runs: 6 to 16 s each on one H100.", "PBE0 band edges, in the primitive cell (12 atoms): 15 s on 32 vCPUs (AMD EPYC)."]}